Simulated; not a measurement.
{"formula": "La3Y", "space_group": "I4/mmm", "property": "Bader charges", "method": {"name": "r²SCAN, with Bader's analysis of the density", "program": "our DFT code", "known_error": "In our tests on over 100 crystals, our DFT code's and VASP's mean charges of an element differed by 0.01 e in the median, and by about 0.3 e at most, in perchlorates, where our DFT code's match a calculation with all the electrons."}, "notes": ["A Bader charge is not an oxidation state: in a salt it's usually smaller, and in an alloy it also counts how the atoms share the space.", "Our own script averages the atoms' charges, and gives any maximum of the density on a bond between two like atoms of a non-metal or metalloid to those atoms.", "Electrons between the atoms, as in an electride, count as an atom's unless the density has a maximum there."], "caution": "The crystal's structure or ground state is in some doubt; see the notes after the results.", "values": {"mean_charges_e": {"La": -0.05, "Y": 0.16}, "mean_basin_volumes_Å3": {"La": 37.5, "Y": 32.7}}, "structure": {"cell": {"a": 5.25, "c": 10.529}, "sites": [["La", "2a", 0, 0, 0], ["La", "4d", 0, 0.5, 0.25], ["Y", "2b", 0, 0, 0.5]], "relaxed_in": "r²SCAN", "starting_structure": "a calculated one from the Alexandria database"}, "ground_state": {"method": "r²SCAN", "program": "our DFT code", "energy_above_hull_meV_per_atom": 34, "magnetic_order": "none"}, "notes_on_the_results": {"notes": ["The remaining notes are on the crystal's structure and ground state.", "Another structure of this formula, one built by analogy with a form of Nd₃Y, in space group P-6m2, lies 29 meV per atom below the crystal."]}, "run_times": {"this_property": ["Our DFT code, r²SCAN single point with Bader charges (4 atoms, 1,600 k-points): 26 s on 4 vCPUs (Intel Xeon)."]}}